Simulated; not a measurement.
{"formula": "Cu2CdGeTe2Se2", "space_group": "C2", "property": "point defect", "of": {"defect": "In on Cd's site"}, "method": {"name": "HSE06 supercell at one k-point, with the atoms held where r²SCAN+rVV10 left them after a search in PBEsol, and corrected for its size", "program": "VASP 6.6.1, with our DFT code for the band gap and the permittivities, and pydefect 0.10.1 for the correction"}, "notes": ["A shallow level's depth isn't the hybrid's own, since the model takes its mass and permittivity from the study in r²SCAN.", "The remaining notes are on the crystal's structure and ground state.", "The ground state's two gaps alone don't show whether spin–orbit coupling has inverted the bands.", "r²SCAN+rVV10 puts Cu's and Ag's filled d levels too high, so such a compound's gap is typically 0.6 to 1.1 eV too narrow, and can close."], "caution": "Some of these results are doubtful; see the notes after them.", "values": {"host_band_gap_eV": 0.79, "stable_charges": [1, 0], "transition_levels": [{"charges": "+1/0", "above_valence_band_eV": 0.79, "below_conduction_band_eV": 0.0, "kind": "shallow donor"}]}, "structure": {"cell": {"a": 12.835, "b": 5.953, "c": 5.943, "beta": 116.65}, "sites": [["Cu", "4c", 0.2498, 0, 0.2764], ["Cd", "2a", 0, 0.4912, 0], ["Ge", "2b", 0, 0.0285, 0.5], ["Te", "4c", 0.1401, 0.7749, 0.8708], ["Se", "4c", 0.1336, 0.2421, 0.3976]], "relaxed_in": "r²SCAN+rVV10", "starting_structure": "a calculated one from the Open Quantum Materials Database"}, "ground_state": {"method": "r²SCAN+rVV10", "program": "our DFT code", "energy_above_hull_meV_per_atom": 21, "magnetic_order": "none"}, "notes_on_the_results": {"notes": ["Charges from +1 to −1 were calculated, in a supercell of 48 atoms whose images lie 11.0 Å apart. There, at one mean-value k-point, away from Γ, VASP relaxed ten defect structures with PBEsol, and then, with r²SCAN+rVV10, the best at each charge that the defect held. A relaxation stops, often at its first step in the second functional, once it is predicted to gain under 4 meV more in the first or 8 meV in the second, and that gain is counted. One that runs out of steps may have up to 50 meV left. The size correction (after Kumagai and Oba) uses a static permittivity of 12.5 to 13.6 by axis, from our DFT code's perturbation theory with r²SCAN. That functional gives this crystal a direct gap of only 0.20 eV, so the permittivity is a rough one, from a coarse k-mesh that avoids the points of high symmetry.", "VASP then ran HSE06 on two of the defect's structures and on the perfect cell, with the atoms held. Those are the states that were stable in r²SCAN or might become so, and the hybrid hasn't tested any other charge. The valence-band top is the perfect cell's highest level, moved by r²SCAN's step from its k-point to the true top, and the gap of 0.8 eV is HSE06's by our DFT code. These values leave out spin–orbit coupling, which narrows the ground state's gap by 0.07 eV.", "As the Fermi level rises through the gap, the defect's charge goes from +1 to 0. (+1/0) is shallow: no deeper state of its electron was found, and a hydrogen-like model with a calculated band mass of 0.09 free-electron masses binds it by under 0.01 eV. No negative state was found to be stable in the gap.", "Counting from the valence-band top, the study from r²SCAN+rVV10's energies, in the same gap, has (+1/0) shallow, under 0.01 eV from the conduction-band bottom by a hydrogen-like model.", "At a charge of +1, it has 2 Se at 2.64 Å and 2 Te at 2.79 Å, where Cd had 2 Se at 2.66 Å and 2 Te at 2.81 Å.", "At a charge of −1 the extra electrons spread widely from each of the search's usual starting structures that settled in PBEsol, whose conduction band lies too low. So four distorted starting structures were relaxed again at a k-point where that band lies 0.06 eV higher. The lowest structure that kept those electrons localised wasn't the best at that charge back at the usual k-point. A DX centre isn't ruled out.", "With so narrow a gap in r²SCAN the bands are far from parabolic, so the band mass is rough, and so is a shallow level's depth. Only the nearest neighbours are listed, so longer bonds may be left out."], "on_the_method": {"known_error": "Twenty donors' levels were 0.13 eV from measured ones on average, but the eight deeper than 0.1 eV were 0.3 off and the worst 1.2."}}, "run_times": {"this_property": ["Our DFT code, r²SCAN single point, 2 runs (8 atoms): 12 s (48 k-points) and 20 s (200 k-points) on 4 vCPUs (AMD EPYC).", "Our DFT code, r²SCAN single point with band energies (8 atoms, 135 k-points, bands at 179 k-points): 12 s on 16 vCPUs (Intel Xeon).", "Our DFT code, r²SCAN single point with band energies (8 atoms, 135 k-points, bands at 5 k-points): 14 s on 4 vCPUs (AMD EPYC).", "Our DFT code, HSE06 single point with band energies, 2 runs (8 atoms, 75 k-points): 2.1 min (bands at 1 k-point) and 2.5 min (bands at 5 k-points) on 16 vCPUs (AMD EPYC).", "Our DFT code, HSE06 single point (8 atoms, 75 k-points): 99 s on 16 vCPUs (AMD EPYC).", "Our DFT code, r²SCAN single point with band energies (8 atoms, 5×5×5 k-mesh, bands at 4 k-points): 20 s on 4 vCPUs (AMD EPYC).", "Our DFT code, r²SCAN DFPT permittivity and Born charges with their ground state (8 atoms, 42 k-points): 3.2 min on 16 vCPUs (AMD EPYC).", "Our DFT code, r²SCAN DFPT Γ-point phonons with their ground state (8 atoms, 42 k-points): 15 min on 16 vCPUs (AMD EPYC).", "pydefect, finite-size charge corrections, 12 runs: 1 to 3 s each on 4 vCPUs (AMD EPYC), summing to 31 s.", "Its runs, timed or not, include those on the perfect crystal, and the semilocal search for the defect's structures."]}}